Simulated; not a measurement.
{"guest": "Cu", "face": "Ir(211)", "about": "Cu in place of Ir, from the face inwards. That bears on whether it gathers at the face of a growing film of Ir, or is buried in it. The face was cut from the crystal with a = 3.86 Å. It has (111) terraces three atoms wide, between (100) steps.", "method": "Plane-wave PAW DFT in VASP 6.6.1, with its usual datasets at 450 eV. rev-vdW-DF2 made the structures, from the proposals of the learned potential PET-MAD. RPBE, BEEF-vdW and r²SCAN+rVV10 are single points on those, with all lengths scaled to each one's own lattice. The face is an ideal one, in a small cell with no other defect, and energies are electronic unless they say otherwise. The slab is Ir56, 10.1 Å thick with its lowest 16 atoms held, in a cell of 0.73 nm² by 23.7 Å. Its k-mesh is 3×3 for structures and 4×4 shifted for energies, which are extrapolated from a Gaussian smearing of 0.2 eV, and have a dipole correction. The slab's runs have no spin, and each state was tested for a magnet from one start in rev-vdW-DF2. Against rev-vdW-DF2's, lengths are +0.7% in RPBE, +0.6% in BEEF-vdW, -0.4% in r²SCAN+rVV10. The guest is counted from solid Cu, and the atom that it replaces from solid Ir.", "search": "One Ir atom was replaced in each of 4 of its planes. At each site, PET-MAD relaxed 32 starts up to 1.5 Å off the site, and DFT the lowest one or two that stayed within 2.4 Å of it and left the other atoms on theirs. Any structure in which whole planes of the film had slid was set aside, even if lower, since these values are for the unfaulted film. The guest may be lower between the atoms, on top of the face, or where a neighbour has filled the site, none of which is sought here, and nor is any barrier.", "known_errors": ["Our check against measurements, mostly quoted ones, had only lone atoms in pure metals, with no halogen and only two on a lattice site. It added the interstitials' zero-point energies. For the deepest H's energy against the enthalpy of solution in the bulk, in 14 cases (H), rev-vdW-DF2 was off by a mean 0.11 eV (24% of their mean size), and by 21% in the changes between them, which met our mark. The first figure is 42% in RPBE, 52% in BEEF-vdW and 23% in r²SCAN+rVV10. For the face's state against the deepest, beside the enthalpy of segregation, in 15 cases (C, S, Si and H), rev-vdW-DF2 was off by a mean 0.29 eV (23% of their mean size), and by 56% in the changes between them, which missed our mark. The first figure is 25% in RPBE, 25% in BEEF-vdW and 30% in r²SCAN+rVV10. Those on a lattice site were off by 0.70 eV (50%) and 0.75 eV (79%), against measurements that we had marked beforehand as weak.", "In random samples, the differences between a case's states and tops moved by a mean 0.01 eV (1% of their mean size) and at most 0.10 eV, in 174 cases, with two more k-points each way in rev-vdW-DF2. Lone atoms' formation energies then moved by a mean 0.01 eV (1% of their mean size) and at most 0.14 eV, in 171 cases. The Bader charges' grid wasn't tested.", "Our DFT code, a second code with its own datasets, differed on the energies between states and tops by a mean 0.02 eV (1% of their mean size) and at most 0.14 eV, in 122 cases, and in r²SCAN+rVV10 by a mean 0.02 eV (1% of their mean size) and at most 0.15 eV, in 122 cases. It didn't repeat the formation energies.", "On lattice sites, a larger slab moved those differences in rev-vdW-DF2 by a mean 0.11 eV (13% of their mean size) and at most 0.53 eV, in 18 cases, and the formation energies by a mean 0.09 eV (5% of their mean size) and at most 0.59 eV, in 20 cases.", "Between the atoms, a larger slab moved those differences in rev-vdW-DF2 by a mean 0.08 eV (4% of their mean size) and at most 0.37 eV, in 9 cases, and the formation energies by a mean 0.05 eV (4% of their mean size) and at most 0.20 eV, in 9 cases.", "With three times the starts, on the same potential, 1 of 119 states and 1 of 15 tops were new or over 0.05 eV lower."], "sites": [{"site_under_the_outermost_atoms_Å": 0.0, "the_guest_lies": "in the site", "formation_energy_eV": {"rev-vdW-DF2": -0.5, "RPBE": -0.44, "BEEF-vdW": -0.47, "r²SCAN+rVV10": -0.47, "range": "0.06 eV, 13% of their mean size", "signs": "agree"}, "energy_over_that_at_4.6_Å_eV": {"rev-vdW-DF2": -1.09, "RPBE": -0.98, "BEEF-vdW": -1.03, "r²SCAN+rVV10": -0.99, "range": "0.11 eV, 11% of their mean size", "signs": "agree"}, "in_rev-vdW-DF2": {"move_off_the_site_Å": 0.0, "height_over_the_clean_face's_outermost_atoms_Å": 0.0, "nearest_neighbours_Å": {"Ir": [2.62, 2.62, 2.66, 2.66, 2.73, 2.78, 2.78]}, "bader_charge_e": 0.23, "largest_move_of_a_film_atom_Å": 0.05, "it_and_its_neighbours_Å": "Cu 0.00 0.00 0.00; Ir 0.94 0.98 -2.24; Ir -0.77 -1.12 -2.24; Ir -0.80 2.43 -0.72; Ir -2.54 0.30 -0.72; Ir 1.81 -1.48 -1.41; Ir -1.76 -2.15 -0.01; Ir 1.76 2.15 -0.01"}}, {"site_under_the_outermost_atoms_Å": 0.7, "the_guest_lies": "in the site", "formation_energy_eV": {"rev-vdW-DF2": 0.02, "RPBE": 0.03, "BEEF-vdW": 0.0, "r²SCAN+rVV10": 0.02, "range": "0.03 eV, of values near zero", "signs": "too near zero to tell"}, "energy_over_that_at_4.6_Å_eV": {"rev-vdW-DF2": -0.57, "RPBE": -0.51, "BEEF-vdW": -0.56, "r²SCAN+rVV10": -0.51, "range": "0.06 eV, 11% of their mean size", "signs": "agree"}, "in_rev-vdW-DF2": {"move_off_the_site_Å": 0.16, "height_over_the_clean_face's_outermost_atoms_Å": -0.6, "nearest_neighbours_Å": {"Ir": [2.64, 2.64, 2.65, 2.65, 2.75, 2.75, 2.78, 2.78, 2.88]}, "bader_charge_e": 0.3, "largest_move_of_a_film_atom_Å": 0.08, "it_and_its_neighbours_Å": "Cu 0.00 0.00 -0.60; Ir 0.89 -2.41 -0.02; Ir 2.54 -0.39 -0.02; Ir -0.77 2.40 -1.42; Ir -2.51 0.28 -1.41; Ir 1.83 2.05 -0.72; Ir -1.64 -2.20 -0.72; Ir 0.94 0.98 -3.02; Ir -0.77 -1.12 -3.02; Ir 1.82 -1.48 -2.27"}}, {"site_under_the_outermost_atoms_Å": 2.2, "the_guest_lies": "in the site", "formation_energy_eV": {"rev-vdW-DF2": 0.12, "RPBE": 0.09, "BEEF-vdW": 0.1, "r²SCAN+rVV10": 0.02, "range": "0.10 eV, of values near zero", "signs": "too near zero to tell"}, "energy_over_that_at_4.6_Å_eV": {"rev-vdW-DF2": -0.47, "RPBE": -0.44, "BEEF-vdW": -0.45, "r²SCAN+rVV10": -0.51, "range": "0.07 eV, 15% of their mean size", "signs": "agree"}, "in_rev-vdW-DF2": {"move_off_the_site_Å": 0.08, "height_over_the_clean_face's_outermost_atoms_Å": -2.33, "nearest_neighbours_Å": {"Ir": [2.63, 2.63, 2.63, 2.66, 2.66, 2.74, 2.74, 2.74, 2.74, 2.74, 2.76, 2.77]}, "bader_charge_e": 0.35, "largest_move_of_a_film_atom_Å": 0.07, "it_and_its_neighbours_Å": "Cu 0.00 0.00 -2.33; Ir 1.70 -1.39 -3.77; Ir -0.92 -0.99 -0.07; Ir 0.79 1.10 -0.07; Ir 0.86 1.09 -4.60; Ir -0.89 -1.06 -4.60; Ir -1.73 1.41 -0.74; Ir -0.90 2.49 -3.03; Ir -2.62 0.38 -3.03; Ir 1.73 2.13 -2.25; Ir -1.74 -2.12 -2.25; Ir 0.83 -2.45 -1.36; Ir 2.57 -0.33 -1.36"}}, {"site_under_the_outermost_atoms_Å": 4.6, "the_guest_lies": "in the site", "formation_energy_eV": {"rev-vdW-DF2": 0.59, "RPBE": 0.54, "BEEF-vdW": 0.56, "r²SCAN+rVV10": 0.53, "range": "0.06 eV, 11% of their mean size", "signs": "agree"}, "in_rev-vdW-DF2": {"move_off_the_site_Å": 0.01, "height_over_the_clean_face's_outermost_atoms_Å": -4.6, "nearest_neighbours_Å": {"Ir": [2.7, 2.7, 2.71, 2.71, 2.71, 2.72, 2.72, 2.73, 2.73, 2.73, 2.75, 2.75]}, "bader_charge_e": 0.33, "largest_move_of_a_film_atom_Å": 0.03, "it_and_its_neighbours_Å": "Cu 0.00 0.00 -4.60; Ir -0.85 -1.06 -2.26; Ir 0.86 1.05 -2.26; Ir 1.72 -1.41 -6.14; Ir 0.87 1.04 -6.94; Ir -0.85 -1.07 -6.94; Ir -0.86 2.46 -5.37; Ir -2.59 0.35 -5.37; Ir 2.58 -0.34 -3.78; Ir 0.85 -2.46 -3.78; Ir -1.74 1.42 -3.04; Ir -1.74 -2.12 -4.60; Ir 1.73 2.13 -4.60"}}], "run_times": ["rev-vdW-DF2 single points on a crystal at several volumes in VASP, 2 runs (1 atoms): 359 to 406 s each on 16 vCPUs (AMD EPYC).", "RPBE single points on a crystal at several volumes in VASP, 2 runs (1 atoms): 24 to 35 s each on 16 vCPUs (AMD EPYC).", "BEEF-vdW single points on a crystal at several volumes in VASP, 2 runs (1 atoms): 226 to 333 s each on 16 vCPUs (AMD EPYC, Intel Xeon).", "r²SCAN+rVV10 single points on a crystal at several volumes in VASP, 2 runs (1 atoms): 80 to 81 s each on 16 vCPUs (AMD EPYC).", "a search with the learned potential PET-MAD, 5 runs (56 atoms): 37 to 57 s each on 16 vCPUs (AMD EPYC, Intel Xeon).", "rev-vdW-DF2 relaxation of a slab in VASP, with the learned potential PET-MAD choosing the steps, 6 runs (56 atoms): 709 to 1,118 s each on 16 vCPUs (AMD EPYC, Intel Xeon).", "rev-vdW-DF2 single point on a slab in VASP, with Bader's charges by critic2, 5 runs (56 atoms): 465 to 698 s each on 16 vCPUs (AMD EPYC, Intel Xeon).", "RPBE, BEEF-vdW and r²SCAN+rVV10 single points on a slab in VASP, 5 runs (56 atoms): 2,076 to 3,207 s each on 16 vCPUs (AMD EPYC, Intel Xeon).", "rev-vdW-DF2 test for spin in VASP, 5 runs (56 atoms): 1,507 to 1,859 s each on 16 vCPUs (AMD EPYC, Intel Xeon)."]}